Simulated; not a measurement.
{"series": "Permittivity and gap: Ruddlesden–Popper Ca₄M₃O₁₀, as a (001) film at −2% biaxial strain", "what_changes": "M", "about": "These values are gathered from the members' own records, and the series may have further members that aren't given here. A pair of members is compared in the methods that have both. The methods disagree on it if two put it in opposite orders, each by more than any stated margin, and it's otherwise too close to tell if one is within that margin. Signs are counted likewise. A percentage is null where the mean size is within the margin. Agreement between methods doesn't show that they're right.", "quantities": [{"quantity": "1000 over the static permittivity normal to the film", "methods_and_checks": [{"for": ["Hf", "Zr"], "about": "DFT in VASP at 0 K, in small ordered cells, from structures that the learned potential PET-MAD proposed. Each functional has its own relaxations. A ferroelectric cell's permittivity is that of one frozen domain. So a dopant or strain that makes it more polar can lower it here, and yet raise it at room temperature, by bringing the Curie point nearer. No such permittivity has a check against measurements. Of the checks against measurements that bear on such cells, r²SCAN+rVV10 passed 2 and missed 1, as the members' records say."}, {"for": ["Ti"], "about": "DFT in VASP at 0 K, in small ordered cells, from structures that the learned potential PET-MAD proposed. Each functional has its own relaxations. A ferroelectric cell's permittivity is that of one frozen domain. So a dopant or strain that makes it more polar can lower it here, and yet raise it at room temperature, by bringing the Curie point nearer. No such permittivity has a check against measurements. Of the checks against measurements that bear on such cells, r²SCAN+rVV10 passed 2 and missed 3, as the members' records say."}], "members": [{"member": "Hf", "note": "Its own record lists a doubt.", "r²SCAN+rVV10": 37.9, "PBEsol": 32.1, "LDA": 30.6}, {"member": "Ti", "note": "Its own record lists a doubt.", "r²SCAN+rVV10": 24.5, "PBEsol": 23.0, "LDA": 26.3}, {"member": "Zr", "note": "Its own record lists a doubt.", "r²SCAN+rVV10": 29.7, "PBEsol": 25.3, "LDA": 23.2}], "agreement": {"margin": 0.5, "all methods": {"on_each_member's_sign": {"agree": 3, "disagree": 0}, "on_each_pair's_order": {"agree": 2, "disagree": 1}}, "PBEsol against r²SCAN+rVV10": {"on_each_member's_sign": {"agree": 3, "disagree": 0}, "on_each_pair's_order": {"agree": 3, "disagree": 0}, "mean_difference": -3.9, "mean_absolute_difference_as_percent_of_the_mean_size": 12.7, "mean_absolute_difference_in_changes_between_members_as_percent_of_their_mean_size": 32.1}, "LDA against r²SCAN+rVV10": {"on_each_member's_sign": {"agree": 3, "disagree": 0}, "on_each_pair's_order": {"agree": 2, "disagree": 1}, "mean_difference": -4.0, "mean_absolute_difference_as_percent_of_the_mean_size": 16.9, "mean_absolute_difference_in_changes_between_members_as_percent_of_their_mean_size": 67.9}}}, {"quantity": "1000 over the mean static permittivity", "methods_and_checks": [{"for": ["Hf", "Zr"], "about": "DFT in VASP at 0 K, in small ordered cells, from structures that the learned potential PET-MAD proposed. Each functional has its own relaxations. A ferroelectric cell's permittivity is that of one frozen domain. So a dopant or strain that makes it more polar can lower it here, and yet raise it at room temperature, by bringing the Curie point nearer. No such permittivity has a check against measurements. Of the checks against measurements that bear on such cells, r²SCAN+rVV10 passed 2 and missed 1, as the members' records say."}, {"for": ["Ti"], "about": "DFT in VASP at 0 K, in small ordered cells, from structures that the learned potential PET-MAD proposed. Each functional has its own relaxations. A ferroelectric cell's permittivity is that of one frozen domain. So a dopant or strain that makes it more polar can lower it here, and yet raise it at room temperature, by bringing the Curie point nearer. No such permittivity has a check against measurements. Of the checks against measurements that bear on such cells, r²SCAN+rVV10 passed 2 and missed 3, as the members' records say."}], "members": [{"member": "Hf", "note": "Its own record lists a doubt.", "r²SCAN+rVV10": 43.3, "PBEsol": 38.5, "LDA": 38.3}, {"member": "Ti", "note": "Its own record lists a doubt.", "r²SCAN+rVV10": 14.4, "PBEsol": 12.9, "LDA": 16.5}, {"member": "Zr", "note": "Its own record lists a doubt.", "r²SCAN+rVV10": 35.2, "PBEsol": 31.5, "LDA": 31.1}], "agreement": {"margin": 0.5, "all methods": {"on_each_member's_sign": {"agree": 3, "disagree": 0}, "on_each_pair's_order": {"agree": 3, "disagree": 0}}, "PBEsol against r²SCAN+rVV10": {"on_each_member's_sign": {"agree": 3, "disagree": 0}, "on_each_pair's_order": {"agree": 3, "disagree": 0}, "mean_difference": -3.33, "mean_absolute_difference_as_percent_of_the_mean_size": 10.8, "mean_absolute_difference_in_changes_between_members_as_percent_of_their_mean_size": 11.4}, "LDA against r²SCAN+rVV10": {"on_each_member's_sign": {"agree": 3, "disagree": 0}, "on_each_pair's_order": {"agree": 3, "disagree": 0}, "mean_difference": -2.33, "mean_absolute_difference_as_percent_of_the_mean_size": 12.1, "mean_absolute_difference_in_changes_between_members_as_percent_of_their_mean_size": 24.6}}}, {"quantity": "the permittivity between fields of ±1 MV/cm normal to the film", "methods_and_checks": [{"for": ["Hf", "Zr"], "about": "DFT in VASP at 0 K, in small ordered cells, from structures that the learned potential PET-MAD proposed. Each functional has its own relaxations. For such cells it has no check against measurements."}, {"for": ["Ti"], "about": "DFT in VASP at 0 K, in small ordered cells, from structures that the learned potential PET-MAD proposed. Each functional has its own relaxations. Of the checks against measurements that bear on such cells, r²SCAN+rVV10 passed none and missed 1, as the members' records say."}], "members": [{"member": "Hf", "note": "Its own record lists a doubt.", "r²SCAN+rVV10": 26.3, "PBEsol": 31.0, "LDA": 32.4}, {"member": "Ti", "note": "Its own record lists a doubt.", "r²SCAN+rVV10": 40.7, "PBEsol": 43.1, "LDA": 38.0}, {"member": "Zr", "note": "Its own record lists a doubt.", "r²SCAN+rVV10": 33.6, "PBEsol": 38.8, "LDA": 41.7}], "agreement": {"margin": 1.1, "all methods": {"on_each_member's_sign": {"agree": 3, "disagree": 0}, "on_each_pair's_order": {"agree": 2, "disagree": 1}}, "PBEsol against r²SCAN+rVV10": {"on_each_member's_sign": {"agree": 3, "disagree": 0}, "on_each_pair's_order": {"agree": 3, "disagree": 0}, "mean_difference": 4.1, "mean_absolute_difference_as_percent_of_the_mean_size": 12.2, "mean_absolute_difference_in_changes_between_members_as_percent_of_their_mean_size": 19.4}, "LDA against r²SCAN+rVV10": {"on_each_member's_sign": {"agree": 3, "disagree": 0}, "on_each_pair's_order": {"agree": 2, "disagree": 1}, "mean_difference": 3.83, "mean_absolute_difference_as_percent_of_the_mean_size": 16.8, "mean_absolute_difference_in_changes_between_members_as_percent_of_their_mean_size": 75.0}}}, {"quantity": "the gap, in eV", "methods_and_checks": ["DFT in VASP at 0 K, in small ordered cells, from structures that the learned potential PET-MAD proposed. Each functional has its own relaxations, but for the hybrids and any G₀W₀, which are on the r²SCAN+rVV10 structures. Of the checks against measurements that bear on such cells, HSE06 passed 1 and missed none, as the members' records say."], "members": [{"member": "Hf", "note": "Its own record lists a doubt.", "r²SCAN+rVV10": 5.08, "PBEsol": 4.47, "LDA": 4.44, "HSE06": 6.23, "dielectric-dependent hybrid": 6.82}, {"member": "Ti", "note": "Its own record lists a doubt.", "r²SCAN+rVV10": 2.89, "PBEsol": 2.46, "LDA": 2.45, "HSE06": 4.05, "dielectric-dependent hybrid": 4.09}, {"member": "Zr", "note": "Its own record lists a doubt.", "r²SCAN+rVV10": 4.68, "PBEsol": 4.11, "LDA": 4.13, "HSE06": 5.81, "dielectric-dependent hybrid": 6.3}], "agreement": {"margin": 0.02, "all methods": {"on_each_member's_sign": {"agree": 3, "disagree": 0}, "on_each_pair's_order": {"agree": 3, "disagree": 0}}, "PBEsol against r²SCAN+rVV10": {"on_each_member's_sign": {"agree": 3, "disagree": 0}, "on_each_pair's_order": {"agree": 3, "disagree": 0}, "mean_difference": -0.537, "mean_absolute_difference_as_percent_of_the_mean_size": 12.7, "mean_absolute_difference_in_changes_between_members_as_percent_of_their_mean_size": 8.2}, "LDA against r²SCAN+rVV10": {"on_each_member's_sign": {"agree": 3, "disagree": 0}, "on_each_pair's_order": {"agree": 3, "disagree": 0}, "mean_difference": -0.543, "mean_absolute_difference_as_percent_of_the_mean_size": 12.9, "mean_absolute_difference_in_changes_between_members_as_percent_of_their_mean_size": 9.1}, "HSE06 against r²SCAN+rVV10": {"on_each_member's_sign": {"agree": 3, "disagree": 0}, "on_each_pair's_order": {"agree": 3, "disagree": 0}, "mean_difference": 1.15, "mean_absolute_difference_as_percent_of_the_mean_size": 27.2, "mean_absolute_difference_in_changes_between_members_as_percent_of_their_mean_size": 1.4}, "dielectric-dependent hybrid against r²SCAN+rVV10": {"on_each_member's_sign": {"agree": 3, "disagree": 0}, "on_each_pair's_order": {"agree": 3, "disagree": 0}, "mean_difference": 1.52, "mean_absolute_difference_as_percent_of_the_mean_size": 36.0, "mean_absolute_difference_in_changes_between_members_as_percent_of_their_mean_size": 24.7}}}]}